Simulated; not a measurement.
{"property": "hyperfine couplings of a paramagnetic defect, as ESR and ENDOR would see them", "host": "bulk hexagonal BN", "formula": "BN", "defect": "B on a site of N next to an interstitial H", "symbol": "B_N–H_i", "charge": 0, "spin_S": "1/2", "method": "Every coupling is calculated by DFT, and not measured, in the plane-wave PAW program VASP 6.6.1 (a patched build), with the tensors as in Szász, Hornos, Marsman and Gali (Phys. Rev. B 88, 075202). Each is under its method's name: the screened hybrid HSE06; DD-PBE0, an unscreened hybrid with a share of 1/ε∞ = 0.262 of exact exchange (with ε∞ from r²SCAN in our DFT code); the meta-GGA r²SCAN; or the GGA PBEsol. With less exact exchange a trapped carrier tends to spread further. The cell has 168 sites, on the measured lattice (Wyckoff, Crystal Structures, volume 1, 1963), with the Γ point alone, a cutoff of 400 eV and the PAW files B, H and N. The starting structure and the spin came from an earlier search over sites, shapes and spins, in r²SCAN and HSE06 in our DFT code. HSE06 relaxed it at that spin, aiming at forces under 0.05 eV/Å. Each method was then made self-consistent at that one structure and spin, from HSE06's orbitals. The contact term includes VASP's perturbative term for the core's polarisation at B and N, which VASP finds with a GGA's potential in every method. The calculation is scalar-relativistic, with no spin–orbit coupling, and so has no g shift and no orbital term. It has no vibrations either. Nuclear spins, moments and abundances are from EasySpin's table, after Stone (IAEA INDC(NDS)-0658 and 0650).", "lab_check": "For nuclei other than transition-metal guests' own, the method passed its check against 73 measured couplings of 45 centres: HSE06's median error in a coupling's size was 7%, with 65 within 30%. DD-PBE0's was 7%, r²SCAN's 10% and PBEsol's 19%. HSE06's median error in 16 measured quadrupole couplings' sizes was 8%, and 58 of 71 centres had the point group of their source's model. Signs weren't checked, and many of the measured values were read from abstracts or from others' tables. Another 8 measured centres have no finished calculation.", "known_error": "In tests in HSE06 on a few centres, the largest coupling of the atom with the most spin changed by up to 7% in a cell twice as large (5 centres, in SiC, AlN, Si₃N₄ and HfO₂), by up to 3% with a higher cutoff and finer grids (9 centres), and by under 1% when relaxed further (10). In the first two of those tests, weaker couplings changed by up to 11% and 6%. All of those were at the Γ point. For five more centres in smaller cells of InGaZnO₄, In₂O₃ and ZnO, three of them at a mean-value point, the higher cutoff and finer grids changed none by over 4%. In narrower gaps the spin reaches further, and the errors are larger: for Se⁺ in Si, in PBEsol, 512 sites on a mesh changed the nearest Si's coupling by about 20%, and a weaker one by over a factor of two. Each PAW file was tested on a few small radicals or free ions, against all-electron X2C in PySCF in the same functional, with the coupling's operator by our own code. Each isotope below has VASP's error in a for the worst test with s-like spin, and for the worst with pure p or d spin, whose a comes from polarisation alone, where there was such a test. Those errors are percentages of the all-electron HSE06 value, and a positive one lies on the side away from zero. With p or d spin, much of r²SCAN's and PBEsol's difference from HSE06 in a is this error in the core's treatment, so b and the atoms' spins compare the functionals more fairly. The field gradients weren't tested in that way. Quadrupole couplings of B, Zn, Ga, Ge and In may be somewhat off. Searching 61 defects again, with three times the random moves, found a lower state at 7 of their 183 stable charges (4%).", "definitions": "Couplings are for H = S·A·I, with the state's whole spin S, and include the sign of the isotope's magnetic moment. The isotropic part a is the contact term. The axial part b is half of the dipolar principal value of largest size, so an axial tensor has a + 2b along its axis and a − b across it. At g = 2, 28.0 MHz splits a line by 1 mT. Vzz is the electric field gradient's principal value of largest size, and η is |Vxx − Vyy|/|Vzz|. In the methods other than HSE06, b and Vzz are from the principal values whose axes lie nearest to HSE06's. An atom's spin is the net spin, in electrons, of all the space that is nearer to it than to any other atom, so a vacancy's is shared among its neighbours. The parts by angular momentum are those within its PAW sphere, which misses much of a diffuse orbital and can take in some of a neighbour's. Places are in Å from the defect's middle. They and the axes are in the Cartesian frame of the primitive cell below. A small v is a vacancy.", "structure_in_HSE06": {"in_words": "One B lies 0.52 Å from a 3-fold site of N, with 1 H at 1.24 Å and 3 B at 1.59 to 1.69 Å. One H lies between the sites, with 2 B at 1.24 to 1.38 Å. Those two atoms are 1.24 Å apart.", "atoms_as_element_x_y_z_spin": ["B -0.01 0.47 -0.40 0.41", "H 0.01 -0.47 0.40 0.08", "B -0.01 -1.18 -0.77 0.23", "B 1.37 1.17 -0.79 0.03", "B -1.38 1.17 -0.79 0.03"]}, "spin_on_all_atoms_by_element": {"HSE06": {"B": 0.74, "H": 0.08, "N": 0.18}, "DD-PBE0": {"B": 0.74, "H": 0.08, "N": 0.18}, "r²SCAN": {"B": 0.72, "H": 0.07, "N": 0.2}, "PBEsol": {"B": 0.71, "H": 0.07, "N": 0.22}}, "isotopes": {"¹¹B": {"I": "3/2", "γ/2π_MHz/T": 13.663, "Q_barn": 0.04059, "natural_abundance_percent": 80.1, "tests_on_radicals": {"with s-like spin": {"all_electron_a_in_HSE06_MHz": 375, "VASP's_error_percent": {"HSE06": 1, "r²SCAN": 2, "PBEsol": 4}}, "with pure p spin": {"all_electron_a_in_HSE06_MHz": -22.0, "VASP's_error_percent": {"HSE06": 99, "r²SCAN": -81, "PBEsol": 5}}, "VASP's_error_in_b_in_HSE06_percent": 2}}, "¹H": {"I": "1/2", "γ/2π_MHz/T": 42.577, "natural_abundance_percent": 99.9885, "tests_on_radicals": {"with s-like spin": {"all_electron_a_in_HSE06_MHz": 1440, "VASP's_error_percent": {"HSE06": 0, "r²SCAN": 1, "PBEsol": 0}}}}, "¹⁴N": {"I": "1", "γ/2π_MHz/T": 3.078, "Q_barn": 0.02044, "natural_abundance_percent": 99.632, "tests_on_radicals": {"with s-like spin": {"all_electron_a_in_HSE06_MHz": 127, "VASP's_error_percent": {"HSE06": 2, "r²SCAN": 13, "PBEsol": 5}}, "with pure p spin": {"all_electron_a_in_HSE06_MHz": 26.2, "VASP's_error_percent": {"HSE06": 6, "r²SCAN": 67, "PBEsol": 22}}, "VASP's_error_in_b_in_HSE06_percent": 3}}}, "about_the_shells": "No symmetry was imposed on the runs. The approximate point group has those of the crystal's operations that keep the nearby atoms within 0.07 Å (0.2 Å in a flexible network, if its bonds match), and the main spins and their couplings within 15%, in HSE06 or on a mesh if one was run. Spins and tensors are averaged over it, since the supercell and its k-point often have less symmetry than the defect. Where they split like nuclei by more than that, the group found is too low. A shell is the nuclei of one element that lie about as far from the defect's middle and whose principal values match within about 5% of the largest, by symmetry or by chance. Its values are their mean, and its place, neighbours and axis are those of one of them. Only the defect's own atoms, those with the most spin and the most strongly coupled are given, and none that lies nearly as close to the defect's image in the next cell. The values are for one frozen structure, whose spin can be gathered on fewer atoms than ESR finds. A real centre that hops or tunnels between like distortions shows their average, and one on another of the host's sites may differ.", "approximate_point_group": "Cs", "shells": [{"nucleus": "¹¹B", "count": 1, "role": "the defect's own and the one with the most spin in HSE06", "place_Å": "-0.01 0.47 -0.40", "neighbours": "1 H at 1.24 Å and 3 B at 1.59 to 1.69 Å", "spin_on_each_atom": {"HSE06": 0.415, "DD-PBE0": 0.416, "r²SCAN": 0.412, "PBEsol": 0.382}, "spin_in_its_sphere_in_HSE06": {"s": 0.018, "p": 0.261}, "isotropic_a_MHz": {"HSE06": 37.1, "DD-PBE0": 36.8, "r²SCAN": 61.6, "PBEsol": 40.2}, "core's_part_of_a_in_HSE06_MHz": -40.8, "axial_b_MHz": {"HSE06": 32.6, "DD-PBE0": 32.7, "r²SCAN": 33.2, "PBEsol": 29.6}, "principal_values_in_HSE06_MHz": [102, 4.63, 4.38], "axis_of_b_in_HSE06": "0.00 0.64 0.76", "quadrupole_coupling_eQVzz/h_MHz": {"HSE06": -3.61, "DD-PBE0": -3.61, "r²SCAN": -3.58, "PBEsol": -3.47}, "η_in_HSE06": 0.71}, {"nucleus": "¹H", "count": 1, "role": "the defect's own", "place_Å": "0.01 -0.47 0.40", "from_the_nearest_atom_with_the_most_spin_Å": 1.24, "neighbours": "2 B at 1.24 to 1.38 Å", "spin_on_each_atom": {"HSE06": 0.079, "DD-PBE0": 0.079, "r²SCAN": 0.073, "PBEsol": 0.07}, "spin_in_its_sphere_in_HSE06": {"s": 0.009, "p": 0.003}, "isotropic_a_MHz": {"HSE06": 34.6, "DD-PBE0": 34.9, "r²SCAN": 31.2, "PBEsol": 26.8}, "axial_b_MHz": {"HSE06": -10.1, "DD-PBE0": -10.2, "r²SCAN": -10.4, "PBEsol": -9.43}, "principal_values_in_HSE06_MHz": [51.4, 38.1, 14.4], "axis_of_b_in_HSE06": "1.00 0.00 0.00"}, {"nucleus": "¹¹B", "count": 1, "place_Å": "-0.01 -1.18 -0.77", "from_the_nearest_atom_with_the_most_spin_Å": 1.69, "neighbours": "1 H at 1.38 Å, 2 N at 1.43 Å and 1 B at 1.69 Å", "spin_on_each_atom": {"HSE06": 0.227, "DD-PBE0": 0.228, "r²SCAN": 0.225, "PBEsol": 0.201}, "spin_in_its_sphere_in_HSE06": {"s": 0.029, "p": 0.132}, "isotropic_a_MHz": {"HSE06": 121, "DD-PBE0": 122, "r²SCAN": 130, "PBEsol": 103}, "core's_part_of_a_in_HSE06_MHz": -19.6, "axial_b_MHz": {"HSE06": 20.2, "DD-PBE0": 20.3, "r²SCAN": 20.9, "PBEsol": 17.8}, "principal_values_in_HSE06_MHz": [162, 101, 101], "axis_of_b_in_HSE06": "0.00 0.98 -0.21", "quadrupole_coupling_eQVzz/h_MHz": {"HSE06": 2.94, "DD-PBE0": 2.96, "r²SCAN": 2.94, "PBEsol": 2.71}, "η_in_HSE06": 0.76}, {"nucleus": "¹¹B", "count": 2, "place_Å": "-1.38 1.17 -0.79", "from_the_nearest_atom_with_the_most_spin_Å": 1.59, "neighbours": "2 N at 1.43 to 1.44 Å and 1 B at 1.59 Å", "spin_on_each_atom": {"HSE06": 0.026, "DD-PBE0": 0.026, "r²SCAN": 0.022, "PBEsol": 0.031}, "spin_in_its_sphere_in_HSE06": {"s": -0.003, "p": 0.003}, "isotropic_a_MHz": {"HSE06": -15.2, "DD-PBE0": -15.3, "r²SCAN": -16.3, "PBEsol": -10.8}, "core's_part_of_a_in_HSE06_MHz": -0.49, "axial_b_MHz": {"HSE06": 3.67, "DD-PBE0": 3.69, "r²SCAN": 3.8, "PBEsol": 3.25}, "principal_values_in_HSE06_MHz": [-20.0, -17.8, -7.85], "axis_of_b_in_HSE06": "0.51 -0.23 0.83", "quadrupole_coupling_eQVzz/h_MHz": {"HSE06": 4.51, "DD-PBE0": 4.53, "r²SCAN": 4.52, "PBEsol": 4.23}, "η_in_HSE06": 0.34}, {"nucleus": "¹¹B", "count": 2, "place_Å": "-1.28 -3.24 -0.98", "from_the_nearest_atom_with_the_most_spin_Å": 3.96, "neighbours": "3 N at 1.44 to 1.45 Å", "spin_on_each_atom": {"HSE06": 0.008, "DD-PBE0": 0.008, "r²SCAN": 0.008, "PBEsol": 0.008}, "spin_in_its_sphere_in_HSE06": {"s": 0.002, "p": 0.006}, "isotropic_a_MHz": {"HSE06": 8.75, "DD-PBE0": 8.79, "r²SCAN": 9.59, "PBEsol": 8.05}, "core's_part_of_a_in_HSE06_MHz": -0.81, "axial_b_MHz": {"HSE06": 1.38, "DD-PBE0": 1.38, "r²SCAN": 1.46, "PBEsol": 1.37}, "principal_values_in_HSE06_MHz": [11.5, 7.59, 7.15], "axis_of_b_in_HSE06": "0.03 0.98 0.22", "quadrupole_coupling_eQVzz/h_MHz": {"HSE06": 3.68, "DD-PBE0": 3.7, "r²SCAN": 3.71, "PBEsol": 3.41}, "η_in_HSE06": 0.05}, {"nucleus": "¹⁴N", "count": 2, "place_Å": "1.28 2.61 -0.94", "from_the_nearest_atom_with_the_most_spin_Å": 2.55, "neighbours": "3 B at 1.43 to 1.46 Å", "spin_on_each_atom": {"HSE06": 0.022, "DD-PBE0": 0.022, "r²SCAN": 0.025, "PBEsol": 0.026}, "spin_in_its_sphere_in_HSE06": {"s": 0.002, "p": 0.015}, "isotropic_a_MHz": {"HSE06": 3.7, "DD-PBE0": 3.71, "r²SCAN": 4.6, "PBEsol": 3.34}, "core's_part_of_a_in_HSE06_MHz": -1.17, "axial_b_MHz": {"HSE06": 1.38, "DD-PBE0": 1.37, "r²SCAN": 1.58, "PBEsol": 1.51}, "principal_values_in_HSE06_MHz": [6.46, 2.35, 2.3], "axis_of_b_in_HSE06": "-0.19 -0.51 0.84", "quadrupole_coupling_eQVzz/h_MHz": {"HSE06": -0.5, "DD-PBE0": -0.49, "r²SCAN": -0.53, "PBEsol": -0.59}, "η_in_HSE06": 0.67}, {"nucleus": "¹⁴N", "count": 2, "place_Å": "-1.29 -1.80 -0.94", "from_the_nearest_atom_with_the_most_spin_Å": 2.66, "neighbours": "3 B at 1.43 to 1.46 Å", "spin_on_each_atom": {"HSE06": 0.021, "DD-PBE0": 0.02, "r²SCAN": 0.021, "PBEsol": 0.022}, "spin_in_its_sphere_in_HSE06": {"s": 0.001, "p": 0.013}, "isotropic_a_MHz": {"HSE06": 2.9, "DD-PBE0": 2.9, "r²SCAN": 4.05, "PBEsol": 2.03}, "core's_part_of_a_in_HSE06_MHz": -1.06, "axial_b_MHz": {"HSE06": 1.67, "DD-PBE0": 1.67, "r²SCAN": 1.79, "PBEsol": 1.64}, "principal_values_in_HSE06_MHz": [6.23, 1.45, 1.01], "axis_of_b_in_HSE06": "0.40 0.81 -0.44", "quadrupole_coupling_eQVzz/h_MHz": {"HSE06": 0.44, "DD-PBE0": 0.44, "r²SCAN": 0.41, "PBEsol": 0.4}, "η_in_HSE06": 0.86}, {"nucleus": "¹⁴N", "count": 2, "place_Å": "-1.27 1.12 2.54", "from_the_nearest_atom_with_the_most_spin_Å": 3.26, "neighbours": "3 B at 1.45 Å", "spin_on_each_atom": {"HSE06": 0.015, "DD-PBE0": 0.015, "r²SCAN": 0.016, "PBEsol": 0.016}, "spin_in_its_sphere_in_HSE06": {"s": 0.001, "p": 0.009}, "isotropic_a_MHz": {"HSE06": 2.2, "DD-PBE0": 2.21, "r²SCAN": 2.66, "PBEsol": 2.0}, "core's_part_of_a_in_HSE06_MHz": -0.69, "axial_b_MHz": {"HSE06": 0.83, "DD-PBE0": 0.83, "r²SCAN": 0.92, "PBEsol": 0.86}, "principal_values_in_HSE06_MHz": [3.86, 1.39, 1.35], "axis_of_b_in_HSE06": "-0.27 0.14 0.95", "quadrupole_coupling_eQVzz/h_MHz": {"HSE06": -0.1, "DD-PBE0": -0.11, "r²SCAN": -0.07, "PBEsol": 0.17}, "η_in_HSE06": 0.47}], "agreement_between_methods": {"about": "Each is against HSE06. The overlap is 1 − Σ|s − s′|/Σ(|s| + |s′|) over all atoms, and is 1 where their spins are the same. The counts and the mean are over the shells above that have a principal value of 5 MHz or more in HSE06, and the mean is of the changes' sizes, in the principal value whose axis lies nearest to that of HSE06's largest. DD-PBE0 has nearly HSE06's share of exact exchange in this host, so their agreement is little test.", "DD-PBE0": {"overlap_of_the_atoms'_spins": 1.0, "shells_with_the_same_sign_of_a": "7 of 7", "same_strongest_shell": true, "mean_change_in_the_largest_principal_value_percent": 0}, "r²SCAN": {"overlap_of_the_atoms'_spins": 0.98, "shells_with_the_same_sign_of_a": "7 of 7", "same_strongest_shell": true, "mean_change_in_the_largest_principal_value_percent": 14}, "PBEsol": {"overlap_of_the_atoms'_spins": 0.93, "shells_with_the_same_sign_of_a": "7 of 7", "same_strongest_shell": true, "mean_change_in_the_largest_principal_value_percent": 12}}, "host_crystal": {"space_group": "P6_3/mmc", "primitive_cell_Å": ["2.5040 0.0000 0.0000", "-1.2520 2.1685 0.0000", "0.0000 0.0000 6.6610"], "supercell_matrix": [[-2, 3, -1], [-2, 3, 1], [5, 3, -1]], "nearest_image_Å": 12.8}, "run_times": ["a rough start in PBEsol or PBEsol+U, an HSE06 relaxation, and the couplings in HSE06 and then in the three other methods, in VASP (169 atoms): 1,407 s on 16 vCPUs (AMD EPYC)."]}